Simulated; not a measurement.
{"formula": "K2NaV5O14·5H2O", "space_group": "P-1", "property": "band gap", "method": {"name": "HSE06, without phonons or spin–orbit coupling, but for the values that name the coupling", "program": "dft", "known_error": "In our tests on 25 oxides of early transition metals to which it gave 2 to 4 eV, HSE06 missed the measured gap, mostly an edge of absorption, by 0.4 eV on average, and was usually too wide."}, "notes": ["Coordinates of k are in the reciprocal axes of the conventional cell."], "caution": "The crystal's structure or ground state is in some doubt; see the notes after the results.", "structure": {"cell": {"a": 8.655, "b": 10.466, "c": 11.11, "alpha": 70.38, "beta": 87.69, "gamma": 63.53}, "sites": [["K", "2i", 0.1928, 0.2211, 0.4809], ["K", "2i", 0.2268, 0.7873, 0.938], ["Na", "2i", 0.0791, 0.3356, 0.1281], ["V", "2i", 0.1616, 0.7955, 0.272], ["V", "2i", 0.3084, 0.5118, 0.5144], ["V", "2i", 0.3725, 0.7925, 0.4939], ["V", "2i", 0.4697, 0.2252, 0.7631], ["V", "2i", 0.4689, 0.4945, 0.2601], ["O", "2i", 0.0307, 0.0931, 0.802], ["O", "2i", 0.0363, 0.8026, 0.7152], ["O", "2i", 0.031, 0.4891, 0.2493], ["O", "2i", 0.1067, 0.171, 0.0233], ["O", "2i", 0.1184, 0.6444, 0.4213], ["O", "2i", 0.1678, 0.8786, 0.3946], ["O", "2i", 0.2137, 0.4862, 0.9891], ["O", "2i", 0.2447, 0.6357, 0.2064], ["O", "2i", 0.2631, 0.3886, 0.6388], ["O", "2i", 0.2966, 0.872, 0.1763], ["O", "2i", 0.3166, 0.6325, 0.6114], ["O", "2i", 0.3459, 0.1749, 0.2632], ["O", "2i", 0.3382, 0.9, 0.5768], ["O", "2i", 0.3854, 0.1335, 0.8619], ["O", "2i", 0.3946, 0.3825, 0.4176], ["O", "2i", 0.431, 0.6196, 0.3957], ["O", "2i", 0.4422, 0.3806, 0.8248], ["O", "2i", 0.4827, 0.8607, 0.3643], ["O", "2i", 0.4987, 0.6137, 0.824], ["H", "2i", 0.0154, 0.0881, 0.3331], ["H", "2i", 0.1599, 0.1808, 0.9447], ["H", "2i", 0.0736, 0.4554, 0.7171], ["H", "2i", 0.0976, 0.5458, 0.2372], ["H", "2i", 0.1344, 0.7525, 0.673], ["H", "2i", 0.1828, 0.066, 0.0788], ["H", "2i", 0.2849, 0.4446, 0.9278], ["H", "2i", 0.3001, 0.456, 0.0599], ["H", "2i", 0.4045, 0.0635, 0.293], ["H", "2i", 0.4373, 0.2036, 0.2651]], "relaxed_in": "r²SCAN", "starting_structure": "a calculated one from the Materials Project"}, "values": {"band_gap_eV": 3.74, "gap_type": "direct", "valence_top_at": "zone-boundary point k = (0, 0, 0.5)", "conduction_bottom_at": "zone-boundary point k = (0, 0, 0.5)", "least_direct_gap_eV": 3.74, "band_gap_with_spin_orbit_eV": 3.74}, "ground_state": {"method": "r²SCAN", "program": "dft", "energy_above_hull_meV_per_atom": 8, "band_gap_eV": 2.61, "magnetic_order": "none"}, "notes_on_the_results": {"notes": ["The valence bands are as high at Γ, to within 0.01 eV.", "Spin–orbit coupling doesn't change the gap in r²SCAN on this structure, and so is taken not to change HSE06's.", "The remaining notes are on the crystal's structure and ground state.", "The crystal's relaxation moved far from the starting structure."]}, "run_times": {"this_property": ["HSE06 single point with band energies (74 atoms, 8 k-points, bands at 4 k-points): 50 s on 32 vCPUs (AMD EPYC).", "r²SCAN+SOC single point with band energies (74 atoms, 18 k-points, with a search for the band edges over many further k-points): 84 s on 16 vCPUs (AMD EPYC).", "Together these used 49 vCPU-minutes.", "Of these, the runs added for a study of the band edges with spin–orbit coupling (methods run: r²SCAN+SOC) used 22 vCPU-minutes.", "A calculation may also rest on runs that weren't added for it."]}}